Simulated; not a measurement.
{"material": "Pm-3m TiRu(111) on P6₃/mmc C(0001)", "family": "joints between two conductors", "design": {"substrate": "C P6_3/mmc", "film": "TiRu", "fit": 1}, "method": "One abrupt interface between two stoichiometric slabs in vacuum, at 0 K, with the film strained to the substrate. Indices are on the axes of each space group's standard setting. Each crystal was relaxed beforehand in r²SCAN+rVV10 in VASP. The learned potential PET-MAD ranked its faces and endings, and with D3 chose the arrangement, and but for magnetic metals and some other magnets set the film's thinning and inner displacements and each slab's far face, which DFT holds as they are. r²SCAN+rVV10 in our DFT code (PAW, 480 eV, dipole correction) relaxed up to 6 Å on each side of the interface, and the same atoms of each slab alone, for up to three pairs of endings. The values are those of the pair with the highest work of separation less the cost of its two cuts, which is the potential's less what the bare slabs gain in DFT.", "check_against_measurements": {"summary": "The works were compared with published values for 30 pairs. The 6 pairs of solid elements, whose values rest on estimated surface energies, were 0.27 J/m² off (root mean square), but the 24 of a metal on a carbide, nitride or boride, mostly measured as liquid drops and then raised by 28% (the median by which the solid metals' calculated surface energies exceed their liquids' measured surface tensions), were 1.3 J/m² too high on average, and their differences hardly beat predicting none (1.15 against 1.26 J/m²). The work functions of 41 faces, nearly all of elements, were 0.31 eV off, and 0.11 eV too low on average. Works between other compounds, and the distance, are unchecked. About a fifth of the library was added after this comparison: most of its magnets, ordered alloys and semimetals, every crystal of over 24 atoms, and those with Pr, Nd or a noble gas.", "properties": {"work of separation": {"bar": "missed, with an error in a change of 1.18 J/m², against a bar of 0.45 and 1.44 for predicting no change", "least_change_taken_as_resolved": "1.45 J/m²"}, "contact potential": {"bar": "missed, with an error in a change of 0.41 eV, against a bar of 0.30 and 0.82 for predicting no change", "least_change_taken_as_resolved": "0.45 eV"}}}, "warnings": ["Nothing tests how far the two crystals would react in time, or whether this interface could be grown. Other faces, endings or oxygen contents can give very different values."], "caution": "Some of these results are doubtful; see the notes after them.", "substrate": {"formula": "C", "space_group": "P6_3/mmc", "lattice_lengths_A": [2.456, 2.456, 6.64], "face": "(0001)", "cells_in_the_ending": 1, "outer_planes_before_relaxing": "C₂, C₂ at 3.3 Å", "bare_work_function_eV": 4.29}, "film": {"formula": "TiRu", "space_group": "Pm-3m", "lattice_lengths_A": [3.064, 3.064, 3.064], "face": "(111)", "cells_in_the_ending": 1, "outer_planes_before_relaxing": "Ru, Ti at 0.9 Å, Ru at 1.8 Å, Ti at 2.7 Å", "on_the_relaxed_bare_face": "each element's outermost atom lies at a depth of 0.0 Å for Ru and 0.7 Å for Ti", "note": "The lattice lengths are the unstrained crystal's, and the bare levels the strained film's.", "bare_work_function_eV": 4.23}, "fit": "1 cell of TiRu(111) on 3 of C(0001), with [1-10] along [1-100], in 15.7 Å² and 38 atoms; the film is strained by −1.8% and −1.8% in the plane and +1.9% along its normal", "values": {"work_of_separation_J_per_m2": 1.26, "shortest_distance_across_A": 2.28, "contact_potential_eV": -0.06}, "standard_errors": {"contact_potential_eV": 0.12}, "definitions": {"work_of_separation_J_per_m2": "The energy to part the interface into two relaxed slabs, with the film still strained.", "shortest_distance_across_A": "The shortest distance between an atom of the substrate and one of the film.", "contact_potential_eV": "The film's work function less the substrate's, on the bare faces that join.", "standard_errors": "Rough allowances for tied endings, a field in a slab, charge in r²SCAN's bands or a semimetal's gap on the k-mesh. They aren't statistical, and leave out the method's own error."}, "search": ["the learned potential PET-MAD, with D3's dispersion, relaxed 32 placings of 2 pairs of endings, and has a work of separation of 1.16 J/m² for this one", "C ends, before relaxing and in one cell of its face, in C₂, C₂ at 3.3 Å", "TiRu ends, before relaxing and in one cell of its face, in Ru, Ti at 0.9 Å, Ru at 1.8 Å, Ti at 2.7 Å"], "other_endings": ["in the same DFT with TiRu ending in Ti, Ru at 0.9 Å, Ti at 1.8 Å, Ru at 2.7 Å, which ranks 0.14 J/m² behind: contact potential −0.83 eV and work of separation 1.12 J/m², with a bare work function of 3.46 eV for TiRu and Ti–C nearest across (its joined cell's furthest atom, of Ru, moved 0.14 Å)"], "bonding": "shortest distance across 2.28 Å (Ru–C, the film's atom first); contacts within 1.17 times their covalent radii and 0.7 Å of both atoms' shortest: Ru–C 25.5 per nm² at 2.28–2.48 Å", "structure": {"cell_A": [[0.0, 4.254, 0.0], [-3.684, -2.127, 0.0], [0.0, 0.0, 38.4]], "symbols": "C C C C C C C C C C C C C C C C C C C C C C C C Ti Ru Ti Ru Ti Ru Ti Ru Ti Ru Ti Ru Ti Ru", "substrate_atoms": 24, "positions_from_the_learned_potential_A": [[-2.48, -0.0, 7.3], [-2.48, 1.41, 7.3], [-2.46, -0.0, 10.8], [-1.23, 0.71, 10.8], [-2.48, 0.03, 14.27], [-2.48, 1.45, 14.27], [-2.68, 0.08, 17.61], [-1.46, 0.81, 17.71], [-0.02, -0.0, 7.3], [-0.02, 1.41, 7.3], [-0.01, -0.0, 10.8], [-2.46, -1.42, 10.8], [-0.02, 0.03, 14.27], [-0.02, 1.45, 14.27], [-0.21, 0.09, 17.71], [-2.67, -1.33, 17.56], [-1.25, 2.12, 7.3], [-1.25, -0.71, 7.3], [-1.23, 2.12, 10.8], [-0.01, 2.83, 10.8], [-1.25, 2.16, 14.27], [-1.25, -0.68, 14.27], [-1.46, 2.22, 17.55], [-0.23, 2.92, 17.61], [-0.49, 1.06, 31.1], [-2.95, 1.05, 30.22], [-1.72, 3.18, 29.5], [-0.49, 1.05, 28.52], [-2.95, 1.05, 27.65], [-1.72, 3.18, 26.73], [-0.49, 1.05, 25.84], [-2.95, 1.05, 24.94], [-1.72, 3.18, 24.04], [-0.49, 1.05, 23.14], [-2.95, 1.06, 22.25], [-1.73, 3.17, 21.4], [-0.47, 1.09, 20.44], [-2.97, 1.01, 19.68]], "relaxed_positions_A": [[-2.48, -0.0, 7.3], [-2.48, 1.41, 7.3], [-2.46, -0.0, 10.8], [-1.23, 0.71, 10.8], [-2.5, 0.04, 14.25], [-2.49, 1.46, 14.24], [-2.69, 0.05, 17.59], [-1.46, 0.78, 17.66], [-0.02, -0.0, 7.3], [-0.02, 1.41, 7.3], [-0.01, -0.0, 10.8], [-2.46, -1.42, 10.8], [-0.04, 0.04, 14.25], [-0.04, 1.46, 14.24], [-0.23, 0.07, 17.66], [-2.68, -1.36, 17.55], [-1.25, 2.12, 7.3], [-1.25, -0.71, 7.3], [-1.23, 2.12, 10.8], [-0.01, 2.83, 10.8], [-1.27, 2.17, 14.25], [-1.27, -0.67, 14.25], [-1.47, 2.2, 17.55], [-0.24, 2.9, 17.59], [-0.48, 1.08, 31.06], [-2.93, 1.08, 30.18], [-1.7, 3.21, 29.46], [-0.47, 1.08, 28.47], [-2.93, 1.08, 27.61], [-1.7, 3.21, 26.68], [-0.48, 1.08, 25.79], [-2.93, 1.08, 24.89], [-1.71, 3.2, 24.0], [-0.48, 1.07, 23.08], [-2.94, 1.07, 22.22], [-1.71, 3.19, 21.36], [-0.48, 1.08, 20.4], [-2.94, 1.06, 19.63]], "largest_force_eV_per_A": 0.045}, "notes_on_the_results": {"warnings": ["C has few states at its Fermi level, which its faces, strain or doping can therefore move, and it's calculated without spin–orbit coupling. On this k-mesh its slab shows a gap of 0.25 eV, within which that level is unsure, and the standard errors allow half of it."]}, "run_times": ["structure search with the learned potential PET-MAD and D3 (38 atoms): 138 s on 16 vCPUs (AMD EPYC).", "r²SCAN+rVV10 relaxation of a slab in our DFT code, 5 runs (14 to 38 atoms): 21 to 84 s each on 16 vCPUs (AMD EPYC, Intel Xeon).", "r²SCAN+rVV10 single point of a slab in our DFT code, 5 runs (14 to 38 atoms): 25 to 242 s each on 16 vCPUs (AMD EPYC, Intel Xeon)."]}